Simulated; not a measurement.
{"formula": "KHgSnBr5", "space_group": "C2/c", "property": "Bader charges", "method": {"name": "r²SCAN+rVV10, with Bader's analysis of the density", "program": "our DFT code", "known_error": "In our tests on over 100 crystals, our DFT code's and VASP's mean charges of an element differed by 0.01 e in the median, and by about 0.3 e at most, in perchlorates, where our DFT code's match a calculation with all the electrons."}, "notes": ["Sites are numbered by element in the order of the structure's list, and are given only where an element's atoms differ by 0.05 e or more.", "A Bader charge is not an oxidation state: in a salt it's usually smaller, and in an alloy it also counts how the atoms share the space.", "Our own script averages the atoms' charges, and gives any maximum of the density on a bond between two like atoms of a non-metal or metalloid to those atoms.", "The values leave out spin–orbit coupling.", "The remaining notes are on the crystal's structure and ground state.", "The gap of a halide in r²SCAN+rVV10 is typically 25 to 35% too narrow, by our tests."], "structure": {"cell": {"a": 9.45, "b": 12.609, "c": 10.409, "beta": 112.94}, "sites": [["K", "4e", 0, 0.3545, 0.25], ["Hg", "4e", 0, 0.6821, 0.25], ["Sn", "4a", 0, 0, 0], ["Br", "4e", 0, 0.0968, 0.25], ["Br", "8f", 0.1352, 0.212, 0.6134], ["Br", "8f", 0.1774, 0.4405, 0.9601]], "relaxed_in": "r²SCAN+rVV10", "starting_structure": "a calculated one from the Alexandria database"}, "values": {"mean_charges_e": {"K": 0.87, "Hg": 0.71, "Sn": 1.21, "Br": -0.56}, "charges_of_unlike_sites_e": {"Br1": -0.65, "Br2": -0.52, "Br3": -0.54}, "mean_basin_volumes_Å3": {"K": 23.6, "Hg": 26.8, "Sn": 23.8, "Br": 41.3}}, "ground_state": {"method": "r²SCAN+rVV10", "program": "our DFT code", "energy_above_hull_meV_per_atom": 79, "magnetic_order": "none"}, "run_times": {"this_property": ["Our DFT code, r²SCAN+rVV10 single point with Bader charges (16 atoms, 84 k-points): 20 s on 16 vCPUs (Intel Xeon)."]}}